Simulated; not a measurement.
{"material": "VPt₂ on SiGe(001)", "family": "metallic compounds on silicon and germanium", "design": {"semiconductor": "SiGe", "face": "(001)", "contact": "VPt2"}, "name": "VPt₂ on SiGe(001)", "semiconductor": "SiGe", "semiconductor_face": "(001)", "contact": "VPt2", "contact_structure": "relaxed from COD 1538092", "contact_space_group": "Immm", "spin": "none, so any magnetic order is left out", "terminating_element": null, "segregated_element": null, "method": "Periodic cells of alternating semiconductor and contact, each with two interfaces and its own orientation of the contact, which takes the strain. The learned potential PET-MAD chose each cell's endings and arrangement. Our DFT code then relaxed all but the semiconductor's middle in r²SCAN (PAW, 480 eV). A barrier joins r²SCAN's Fermi level to the bulk's HSE06 band edges through the electrostatic potential in that middle, with spin–orbit coupling in the valence edge. It and the interface energy are means of the cell's two interfaces. The interface energy is against the bulk semiconductor and the strained contact, whose strain energy is the learned potential's, at the chemical potentials given, which are in the middle of any range that is left free, and against the pure element for any added atoms. That with no reservoir has each cell at the potentials that favour it least, of those that the two crystals allow. A relaxation has settled once its forces are under 0.12 eV/Å and the next step promises under 0.03 eV, or once they are under 0.35 eV/Å and two steps have gained under 0.03 eV.", "check_against_measurements": {"summary": "This method failed its comparison with measurements on such contacts. Against published barriers of 12 compound contacts on Si and Ge, half of them sputtered nitrides and most with one reading, it was 0.30 eV off (root mean square). The difference between two contacts was 0.36 eV off, which is worse than the 0.26 eV of predicting none, and had the right sign in only 7 of 18 pairs that differ by 0.2 eV or more. Three of the nitrides, including the worst miss, had an amorphous layer at the interface, which the calculation lacks, but it fails without them too. SiGe and interface energies are unchecked. So these values are this method's, and aren't known to be a real contact's.", "properties": {}}, "notes": ["every interface is clean and at 0 K; the search lets the outer 3 to 4 Å of each crystal mix, which for a reactive metal can take up most or all of the contact, as that may be only 11 Å thick", "the search is short and can miss the lowest arrangement, and the barriers have no image lowering or band bending", "the k-mesh is shifted to leave out the zone's centre, so states at a band's very edge aren't sampled; a negative barrier means that the Fermi level lies in the band, and its size is rough", "VASP supplied the band edges' small steps from the k-mesh to the true extrema, and the spin–orbit shift", "SiGe is an ordered crystal, which stands for the alloy with equal parts"], "caution": "Some of these results are doubtful; see the notes after them.", "electron_barrier_eV": 0.86, "hole_barrier_eV": 0.18, "hse06_band_gap_eV": 1.03, "interface_energy_J_per_m2": -0.32, "interface_energy_with_no_reservoir_J_per_m2": 0.38, "values_are": "means over the cells", "cells_without_a_result": 0, "barrier_standard_error_eV": 0.08, "barrier_standard_error_is": "from the 0.14 eV by which such a contact's cells usually scatter", "chemical_potentials_against_the_elements_eV": {"Si": 0.01, "Ge": 0.01, "V": -0.91, "Pt": -0.45}, "cells": [{"contact_face": "(001)", "contact_strains_percent": [2.1, -2.8], "area_angstrom2": 92.2, "formula": "Ge54Pt69Si62V27", "electron_barrier_eV": 0.9, "hole_barrier_eV": 0.14, "interface_energy_J_per_m2": -0.29, "rough_electron_barriers_at_the_semiconductors_upper_and_lower_faces_from_the_field_in_its_middle_eV": [0.83, 0.96], "k_mesh": [4, 2, 1], "largest_force_eV_per_angstrom": 0.065, "relaxation_settled": true, "thickest_mixed_layer_angstrom": 3.0, "contact_atoms": 96, "contact_atoms_over_3.6_angstrom_from_the_semiconductors": 47, "structure_from_the_learned_potential": {"lattice_angstrom": [[7.841, 0.0, 0.0], [0.0, 11.762, 0.0], [-1.926, -1.649, 41.241]], "species": ["V", "V", "V", "V", "V", "V", "V", "V", "V", "Pt", "Pt", "Pt", "Pt", "Pt", "Pt", "Pt", "Pt", "Pt", "Si", "Si", "Si", "Si", "Si", "Pt", "Ge", "Pt", "Si", "Si", "Pt", "Ge", "Si", "Ge", "Pt", "Pt", "Pt", "Ge", "Ge", "Ge", "Si", "Si", "Si", "Si", "Si", "Si", "Ge", "Ge", "Ge", "Ge", "Ge", "Ge", "Si", "Si", "Si", "Si", "Si", "Si", "Ge", "Ge", "Ge", "Ge", "Ge", "Ge", "Si", "Si", "Si", "Si", "Si", "Si", "Ge", "Ge", "Ge", "Ge", "Ge", "Ge", "Si", "Si", "Si", "Si", "Si", "Si", "Ge", "Ge", "Ge", "Ge", "Ge", "Ge", "Si", "Si", "Si", "Si", "Si", "Si", "Ge", "Ge", "Ge", "Ge", "Ge", "Ge", "Si", "Si", "Si", "Si", "Si", "Si", "Ge", "Ge", "Ge", "Ge", "Ge", "Ge", "Si", "Si", "Si", "Si", "Si", "Si", "Ge", "Ge", "Ge", "Ge", "Ge", "Ge", "Si", "Si", "Si", "Si", "Si", "Si", "Ge", "Ge", "Pt", "Ge", "Ge", "Pt", "Si", "Pt", "Pt", "Ge", "Pt", "Pt", "Si", "Pt", "Pt", "Ge", "Pt", "Si", "Si", "Si", "Si", "Pt", "Pt", "Pt", "Pt", "Pt", "Pt", "Pt", "Pt", "Pt", "V", "V", "V", "V", "V", "V", "V", "V", "V", "Pt", "Pt", "Pt", "Pt", "Pt", "Pt", "Pt", "Pt", "Pt", "Pt", "Pt", "Pt", "Pt", "Pt", "Pt", "Pt", "Pt", "Pt", "V", "V", "V", "V", "V", "V", "V", "V", "V", "Pt", "Pt", "Pt", "Pt", "Pt", "Pt", "Pt", "Pt", "Pt", "Pt", "Pt", "Pt", "Pt", "Pt", "Pt", "Pt", "Pt", "Pt"], "cartesian_positions_angstrom": [[3.384, 6.459, -15.697], [0.653, 2.576, -15.691], [4.995, 1.515, -15.681], [7.696, 5.361, -15.669], [2.489, 9.39, -15.626], [1.58, 0.023, -15.589], [5.958, 10.279, -15.527], [6.845, 7.868, -15.452], [4.17, 3.968, -15.481], [4.478, 8.473, -14.096], [3.999, 11.256, -14.122], [1.636, 7.365, -14.044], [5.556, 5.956, -14.067], [2.658, 1.894, -14.053], [0.396, 9.915, -14.029], [6.415, 3.4, -14.025], [1.936, 4.506, -13.952], [6.739, 0.585, -13.923], [7.77, 5.875, -13.138], [4.842, 1.898, -13.064], [0.523, 2.091, -13.066], [3.432, 6.109, -13.026], [1.897, 11.525, -12.897], [5.9, 10.193, -12.333], [2.083, 8.856, -12.148], [7.594, 7.926, -11.912], [5.223, 7.809, -11.832], [7.71, 11.72, -11.644], [0.208, 3.982, -11.646], [5.552, 4.116, -11.571], [2.589, 4.073, -11.53], [3.941, 11.536, -11.402], [4.018, 2.198, -10.787], [3.996, 5.984, -10.687], [3.854, 9.318, -10.426], [0.033, 6.093, -10.236], [0.044, 1.922, -10.203], [7.688, 9.708, -10.151], [2.156, 5.96, -9.112], [2.202, 1.975, -9.14], [5.738, 1.976, -9.113], [5.772, 5.927, -9.03], [2.02, 9.767, -8.993], [5.647, 9.743, -8.923], [1.996, 3.948, -7.709], [2.005, 0.027, -7.669], [5.874, 3.924, -7.662], [5.825, 0.026, -7.653], [1.97, 7.832, -7.592], [5.859, 7.812, -7.544], [3.911, 0.004, -6.227], [3.92, 3.926, -6.265], [3.905, 7.839, -6.203], [-0.0, 0.013, -6.297], [0.024, 3.921, -6.294], [0.004, 7.831, -6.224], [3.921, 1.96, -4.852], [3.921, 5.881, -4.852], [3.921, 9.802, -4.852], [0.0, 1.96, -4.852], [0.0, 5.881, -4.852], [0.0, 9.802, -4.852], [5.881, 9.802, -3.465], [5.881, 1.96, -3.465], [5.881, 5.881, -3.465], [1.96, 9.802, -3.465], [1.96, 1.96, -3.465], [1.96, 5.881, -3.465], [5.881, 0.0, -2.079], [5.881, 3.921, -2.079], [5.881, 7.841, -2.079], [1.96, 0.0, -2.079], [1.96, 3.921, -2.079], [1.96, 7.841, -2.079], [0.0, 7.841, -0.693], [0.0, 0.0, -0.693], [0.0, 3.921, -0.693], [3.921, 7.841, -0.693], [3.921, 0.0, -0.693], [3.921, 3.921, -0.693], [0.0, 9.802, 0.693], [0.0, 1.96, 0.693], [0.0, 5.881, 0.693], [3.921, 9.802, 0.693], [3.921, 1.96, 0.693], [3.921, 5.881, 0.693], [1.96, 5.881, 2.079], [1.96, 9.802, 2.079], [1.96, 1.96, 2.079], [5.881, 5.881, 2.079], [5.881, 9.802, 2.079], [5.881, 1.96, 2.079], [1.96, 7.841, 3.465], [1.96, 0.0, 3.465], [1.96, 3.921, 3.465], [5.881, 7.841, 3.465], [5.881, 0.0, 3.465], [5.881, 3.921, 3.465], [3.921, 3.921, 4.852], [3.921, 7.841, 4.852], [3.921, 0.0, 4.852], [7.841, 3.921, 4.852], [7.841, 7.841, 4.852], [7.841, 0.0, 4.852], [3.916, 5.874, 6.252], [3.927, 9.805, 6.226], [3.908, 1.953, 6.251], [7.855, 5.888, 6.259], [7.838, 9.798, 6.235], [7.842, 1.959, 6.251], [1.967, 9.82, 7.605], [5.875, 9.792, 7.626], [5.873, 1.998, 7.636], [5.882, 5.881, 7.642], [1.95, 1.892, 7.67], [1.97, 5.896, 7.681], [5.832, 0.02, 8.969], [2.022, 3.866, 9.007], [5.799, 7.834, 9.032], [2.042, 7.926, 9.038], [5.912, 3.94, 9.069], [1.923, 11.682, 9.106], [7.833, 7.84, 10.29], [7.702, 11.55, 10.436], [3.94, 11.686, 10.449], [0.064, 3.758, 10.444], [3.937, 4.126, 10.466], [3.93, 7.968, 10.614], [1.174, 5.804, 11.456], [3.969, 2.033, 11.685], [3.718, 5.976, 11.867], [0.186, 1.683, 11.921], [6.665, 9.868, 11.975], [4.132, 9.942, 12.101], [6.014, 6.02, 12.533], [7.764, 7.701, 12.628], [7.435, 4.147, 12.804], [1.981, 10.63, 13.301], [5.91, 1.945, 13.348], [2.235, 1.402, 13.394], [4.429, 0.11, 13.675], [1.646, 5.694, 13.886], [7.692, 9.987, 14.236], [4.177, 8.71, 14.35], [4.776, 6.291, 14.458], [1.816, 3.42, 14.537], [5.684, 4.014, 14.618], [6.852, 0.362, 14.835], [0.594, 7.693, 14.966], [7.628, 2.826, 15.681], [4.084, 1.557, 15.695], [2.215, 9.636, 15.779], [5.083, 10.753, 15.787], [7.188, 5.602, 15.851], [1.193, 0.447, 15.817], [3.567, 4.274, 15.864], [6.208, 8.232, 15.92], [2.666, 6.932, 16.035], [7.516, 10.212, 17.184], [4.928, 6.26, 17.33], [1.375, 4.865, 17.32], [2.186, 2.415, 17.321], [6.6, 0.936, 17.341], [5.715, 3.696, 17.362], [4.048, 8.743, 17.455], [3.161, 11.511, 17.442], [0.542, 7.584, 17.497], [5.342, 10.807, 18.581], [1.823, 9.532, 18.579], [6.225, 8.222, 18.656], [4.448, 1.696, 18.524], [0.937, 0.362, 18.574], [3.573, 4.29, 18.603], [0.032, 2.951, 18.56], [2.709, 6.88, 18.688], [7.068, 5.588, 18.625], [3.151, 11.488, 20.136], [7.509, 10.176, 20.184], [4.002, 8.864, 20.166], [2.257, 2.32, 20.128], [6.595, 1.008, 20.153], [1.384, 4.91, 20.159], [5.745, 3.635, 20.153], [0.55, 7.559, 20.204], [4.901, 6.251, 20.189], [0.952, 0.376, 21.494], [5.31, 10.789, 21.506], [1.84, 9.549, 21.522], [0.083, 2.933, 21.484], [4.43, 1.715, 21.484], [7.076, 5.604, 21.51], [3.577, 4.285, 21.503], [6.197, 8.206, 21.518], [2.717, 6.854, 21.529], [3.157, 11.494, 22.834], [7.47, 10.156, 22.882], [4.017, 8.838, 22.858], [2.257, 2.328, 22.848], [6.578, 0.99, 22.843], [1.384, 4.918, 22.854], [5.788, 3.64, 22.838], [0.545, 7.566, 22.886], [4.916, 6.24, 22.88], [0.928, 0.377, 24.372], [5.248, 10.769, 24.484], [1.887, 9.556, 24.388], [0.064, 2.944, 24.441], [4.444, 1.698, 24.412], [7.103, 5.614, 24.454], [3.606, 4.276, 24.375], [6.183, 8.188, 24.445], [2.714, 6.865, 24.408]]}, "structure_relaxed_in_r2scan": {"lattice_angstrom": [[7.841, 0.0, 0.0], [0.0, 11.762, 0.0], [-1.946, -1.611, 41.192]], "species": ["V", "V", "V", "V", "V", "V", "V", "V", "V", "Pt", "Pt", "Pt", "Pt", "Pt", "Pt", "Pt", "Pt", "Pt", "Si", "Si", "Si", "Si", "Si", "Pt", "Ge", "Pt", "Si", "Si", "Pt", "Ge", "Si", "Ge", "Pt", "Pt", "Pt", "Ge", "Ge", "Ge", "Si", "Si", "Si", "Si", "Si", "Si", "Ge", "Ge", "Ge", "Ge", "Ge", "Ge", "Si", "Si", "Si", "Si", "Si", "Si", "Ge", "Ge", "Ge", "Ge", "Ge", "Ge", "Si", "Si", "Si", "Si", "Si", "Si", "Ge", "Ge", "Ge", "Ge", "Ge", "Ge", "Si", "Si", "Si", "Si", "Si", "Si", "Ge", "Ge", "Ge", "Ge", "Ge", "Ge", "Si", "Si", "Si", "Si", "Si", "Si", "Ge", "Ge", "Ge", "Ge", "Ge", "Ge", "Si", "Si", "Si", "Si", "Si", "Si", "Ge", "Ge", "Ge", "Ge", "Ge", "Ge", "Si", "Si", "Si", "Si", "Si", "Si", "Ge", "Ge", "Ge", "Ge", "Ge", "Ge", "Si", "Si", "Si", "Si", "Si", "Si", "Ge", "Ge", "Pt", "Ge", "Ge", "Pt", "Si", "Pt", "Pt", "Ge", "Pt", "Pt", "Si", "Pt", "Pt", "Ge", "Pt", "Si", "Si", "Si", "Si", "Pt", "Pt", "Pt", "Pt", "Pt", "Pt", "Pt", "Pt", "Pt", "V", "V", "V", "V", "V", "V", "V", "V", "V", "Pt", "Pt", "Pt", "Pt", "Pt", "Pt", "Pt", "Pt", "Pt", "Pt", "Pt", "Pt", "Pt", "Pt", "Pt", "Pt", "Pt", "Pt", "V", "V", "V", "V", "V", "V", "V", "V", "V", "Pt", "Pt", "Pt", "Pt", "Pt", "Pt", "Pt", "Pt", "Pt", "Pt", "Pt", "Pt", "Pt", "Pt", "Pt", "Pt", "Pt", "Pt"], "cartesian_positions_angstrom": [[3.396, 6.39, -15.664], [0.682, 2.521, -15.685], [5.015, 1.496, -15.643], [7.714, 5.337, -15.668], [2.491, 9.344, -15.592], [1.621, -0.032, -15.58], [5.972, 10.226, -15.49], [6.828, 7.844, -15.413], [4.19, 3.899, -15.439], [4.488, 8.364, -14.033], [4.011, 11.24, -14.073], [1.622, 7.335, -14.006], [5.562, 5.819, -14.084], [2.61, 1.878, -14.038], [0.437, 9.88, -14.029], [6.505, 3.314, -14.074], [1.954, 4.516, -13.973], [6.742, 0.525, -13.889], [7.737, 5.914, -13.106], [4.839, 1.915, -13.084], [0.521, 2.025, -12.988], [3.462, 6.138, -13.016], [1.88, 11.506, -12.913], [5.91, 10.166, -12.321], [2.074, 8.776, -12.08], [7.571, 7.912, -11.844], [5.205, 7.806, -11.742], [7.729, 11.701, -11.612], [0.212, 3.998, -11.718], [5.576, 4.149, -11.569], [2.579, 4.089, -11.516], [3.964, 11.61, -11.403], [4.037, 2.26, -10.784], [3.972, 5.963, -10.674], [3.873, 9.415, -10.439], [0.002, 6.056, -10.206], [0.073, 1.949, -10.21], [7.729, 9.729, -10.112], [2.147, 5.924, -9.092], [2.236, 1.989, -9.135], [5.759, 1.994, -9.105], [5.73, 5.921, -9.006], [2.072, 9.795, -8.966], [5.67, 9.77, -8.912], [1.98, 3.94, -7.695], [2.021, 0.056, -7.661], [5.867, 3.93, -7.651], [5.842, 0.049, -7.651], [1.972, 7.819, -7.605], [5.85, 7.823, -7.549], [3.928, 0.007, -6.22], [3.915, 3.921, -6.253], [3.901, 7.841, -6.197], [0.012, 0.014, -6.29], [0.013, 3.918, -6.278], [0.002, 7.833, -6.227], [3.921, 1.96, -4.852], [3.921, 5.881, -4.852], [3.921, 9.802, -4.852], [0.0, 1.96, -4.852], [0.0, 5.881, -4.852], [0.0, 9.802, -4.852], [5.881, 9.802, -3.465], [5.881, 1.96, -3.465], [5.881, 5.881, -3.465], [1.96, 9.802, -3.465], [1.96, 1.96, -3.465], [1.96, 5.881, -3.465], [5.881, 0.0, -2.079], [5.881, 3.921, -2.079], [5.881, 7.841, -2.079], [1.96, 0.0, -2.079], [1.96, 3.921, -2.079], [1.96, 7.841, -2.079], [0.0, 7.841, -0.693], [0.0, 0.0, -0.693], [0.0, 3.921, -0.693], [3.921, 7.841, -0.693], [3.921, 0.0, -0.693], [3.921, 3.921, -0.693], [0.0, 9.802, 0.693], [0.0, 1.96, 0.693], [0.0, 5.881, 0.693], [3.921, 9.802, 0.693], [3.921, 1.96, 0.693], [3.921, 5.881, 0.693], [1.96, 5.881, 2.079], [1.96, 9.802, 2.079], [1.96, 1.96, 2.079], [5.881, 5.881, 2.079], [5.881, 9.802, 2.079], [5.881, 1.96, 2.079], [1.96, 7.841, 3.465], [1.96, 0.0, 3.465], [1.96, 3.921, 3.465], [5.881, 7.841, 3.465], [5.881, 0.0, 3.465], [5.881, 3.921, 3.465], [3.921, 3.921, 4.852], [3.921, 7.841, 4.852], [3.921, 0.0, 4.852], [7.841, 3.921, 4.852], [7.841, 7.841, 4.852], [7.841, 0.0, 4.852], [3.918, 5.87, 6.241], [3.943, 9.812, 6.23], [3.891, 1.952, 6.24], [7.854, 5.889, 6.254], [7.844, 9.802, 6.24], [7.832, 1.966, 6.252], [1.982, 9.834, 7.6], [5.89, 9.808, 7.638], [5.846, 1.991, 7.618], [5.878, 5.877, 7.627], [1.944, 1.901, 7.664], [1.974, 5.904, 7.658], [5.836, 0.047, 8.985], [2.015, 3.888, 9.003], [5.802, 7.825, 9.018], [2.1, 7.928, 9.016], [5.868, 3.933, 9.054], [1.937, 11.704, 9.112], [7.875, 7.744, 10.212], [7.715, 11.595, 10.449], [3.946, 11.697, 10.462], [0.033, 3.672, 10.394], [3.914, 4.161, 10.476], [3.956, 8.008, 10.617], [1.111, 5.789, 11.391], [3.959, 2.066, 11.74], [3.653, 6.019, 11.908], [0.258, 1.705, 11.964], [6.669, 9.948, 11.998], [4.158, 9.972, 12.124], [5.974, 6.156, 12.566], [7.728, 7.785, 12.549], [7.26, 4.239, 12.651], [2.028, 10.649, 13.311], [5.919, 1.978, 13.383], [2.278, 1.444, 13.499], [4.429, 0.096, 13.736], [1.532, 5.695, 13.825], [7.764, 9.974, 14.233], [4.21, 8.795, 14.374], [4.768, 6.349, 14.522], [1.768, 3.486, 14.604], [5.736, 4.059, 14.62], [6.828, 0.326, 14.805], [0.588, 7.691, 14.921], [7.581, 2.758, 15.706], [4.114, 1.556, 15.719], [2.25, 9.617, 15.785], [5.084, 10.773, 15.85], [7.229, 5.575, 15.88], [1.143, 0.372, 15.858], [3.629, 4.25, 15.857], [6.249, 8.211, 15.95], [2.583, 6.856, 16.035], [7.5, 10.177, 17.208], [4.919, 6.249, 17.295], [1.403, 4.79, 17.334], [2.198, 2.385, 17.308], [6.618, 0.877, 17.367], [5.738, 3.718, 17.368], [4.029, 8.696, 17.446], [3.137, 11.532, 17.433], [0.546, 7.637, 17.504], [5.313, 10.763, 18.592], [1.845, 9.536, 18.579], [6.207, 8.188, 18.662], [4.464, 1.686, 18.51], [0.933, 0.348, 18.587], [3.579, 4.272, 18.592], [0.036, 2.925, 18.548], [2.712, 6.856, 18.684], [7.079, 5.584, 18.618], [3.156, 11.48, 20.125], [7.505, 10.158, 20.176], [3.986, 8.832, 20.172], [2.268, 2.309, 20.107], [6.578, 0.98, 20.126], [1.379, 4.895, 20.152], [5.762, 3.628, 20.131], [0.563, 7.562, 20.197], [4.894, 6.225, 20.195], [0.954, 0.361, 21.479], [5.311, 10.729, 21.495], [1.837, 9.57, 21.534], [0.082, 2.879, 21.454], [4.438, 1.737, 21.474], [7.073, 5.65, 21.481], [3.577, 4.274, 21.498], [6.194, 8.191, 21.509], [2.706, 6.802, 21.521], [3.167, 11.488, 22.818], [7.467, 10.148, 22.878], [4.006, 8.816, 22.857], [2.252, 2.315, 22.813], [6.58, 0.983, 22.825], [1.366, 4.898, 22.843], [5.801, 3.64, 22.823], [0.544, 7.559, 22.888], [4.909, 6.227, 22.88], [0.936, 0.371, 24.359], [5.241, 10.754, 24.474], [1.895, 9.557, 24.386], [0.067, 2.934, 24.417], [4.445, 1.695, 24.372], [7.099, 5.618, 24.454], [3.595, 4.259, 24.358], [6.174, 8.181, 24.443], [2.698, 6.844, 24.422]]}}, {"contact_face": "(001)", "contact_strains_percent": [3.3, -3.9], "area_angstrom2": 61.5, "formula": "Ge32Pt49Si37V18", "electron_barrier_eV": 0.89, "hole_barrier_eV": 0.14, "interface_energy_J_per_m2": -0.52, "rough_electron_barriers_at_the_semiconductors_upper_and_lower_faces_from_the_field_in_its_middle_eV": [0.84, 0.94], "k_mesh": [4, 4, 1], "largest_force_eV_per_angstrom": 0.11, "relaxation_settled": true, "thickest_mixed_layer_angstrom": 3.8, "contact_atoms": 67, "contact_atoms_over_3.6_angstrom_from_the_semiconductors": 32, "structure_from_the_learned_potential": {"lattice_angstrom": [[7.841, 0.0, 0.0], [0.0, 7.841, 0.0], [-0.608, -1.184, 38.999]], "species": ["V", "V", "V", "V", "V", "V", "Si", "Pt", "Pt", "Pt", "Pt", "Pt", "Pt", "Si", "Pt", "Si", "Ge", "Pt", "Si", "Ge", "Pt", "Pt", "Pt", "Pt", "Ge", "Ge", "Si", "Si", "Si", "Si", "Ge", "Ge", "Ge", "Ge", "Si", "Si", "Si", "Si", "Ge", "Ge", "Ge", "Ge", "Si", "Si", "Si", "Si", "Ge", "Ge", "Ge", "Ge", "Si", "Si", "Si", "Si", "Ge", "Ge", "Ge", "Ge", "Si", "Si", "Si", "Si", "Ge", "Ge", "Ge", "Ge", "Si", "Si", "Si", "Si", "Ge", "Ge", "Ge", "Ge", "Si", "Si", "Si", "Si", "Ge", "Ge", "Ge", "Ge", "Pt", "Pt", "Pt", "Pt", "Pt", "Si", "Si", "Si", "Pt", "Si", "Pt", "Si", "Pt", "Pt", "Pt", "Pt", "Pt", "Pt", "V", "V", "V", "V", "V", "V", "Pt", "Pt", "Pt", "Pt", "Pt", "Pt", "Pt", "Pt", "Pt", "Pt", "Pt", "Pt", "V", "V", "V", "V", "V", "V", "Pt", "Pt", "Pt", "Pt", "Pt", "Pt", "Pt", "Pt", "Pt", "Pt", "Pt", "Pt"], "cartesian_positions_angstrom": [[2.39, 0.265, -15.769], [2.44, 3.039, -15.76], [2.389, 5.604, -15.668], [6.404, 5.614, -15.625], [6.317, 2.974, -15.599], [6.391, 0.412, -15.484], [4.366, 6.888, -14.392], [4.26, 4.359, -14.261], [4.081, 1.449, -14.194], [0.612, 6.911, -14.161], [0.284, 4.268, -14.017], [1.111, 1.678, -13.96], [6.436, 2.244, -13.081], [2.476, 5.827, -13.024], [6.13, 6.004, -12.947], [2.771, 2.998, -12.94], [1.414, 0.171, -11.918], [3.859, 7.599, -11.888], [7.182, 4.097, -11.658], [6.257, 0.261, -11.612], [4.642, 3.837, -11.546], [1.776, 4.288, -11.313], [0.033, 1.921, -10.616], [7.734, 6.27, -10.583], [3.988, 1.8, -10.244], [3.88, 5.826, -10.17], [1.838, 2.0, -9.1], [6.083, 1.972, -9.043], [1.712, 5.857, -9.068], [6.009, 5.896, -9.015], [1.94, 0.018, -7.673], [5.918, 3.923, -7.642], [1.927, 3.921, -7.63], [5.9, 0.017, -7.604], [3.922, 3.926, -6.274], [3.905, 0.004, -6.268], [-0.002, 3.915, -6.223], [0.017, 0.0, -6.243], [3.921, 5.881, -4.852], [3.921, 1.96, -4.852], [0.0, 5.881, -4.852], [0.0, 1.96, -4.852], [5.881, 1.96, -3.465], [5.881, 5.881, -3.465], [1.96, 1.96, -3.465], [1.96, 5.881, -3.465], [5.881, 3.921, -2.079], [5.881, 0.0, -2.079], [1.96, 3.921, -2.079], [1.96, 0.0, -2.079], [0.0, 0.0, -0.693], [0.0, 3.921, -0.693], [3.921, 0.0, -0.693], [3.921, 3.921, -0.693], [0.0, 1.96, 0.693], [0.0, 5.881, 0.693], [3.921, 1.96, 0.693], [3.921, 5.881, 0.693], [1.96, 5.881, 2.079], [1.96, 1.96, 2.079], [5.881, 5.881, 2.079], [5.881, 1.96, 2.079], [1.96, 0.0, 3.465], [1.96, 3.921, 3.465], [5.881, 0.0, 3.465], [5.881, 3.921, 3.465], [3.921, 3.921, 4.852], [3.921, 0.0, 4.852], [7.841, 3.921, 4.852], [7.841, 0.0, 4.852], [3.904, 5.879, 6.261], [3.877, 1.957, 6.216], [7.877, 5.892, 6.283], [7.871, 1.949, 6.225], [5.87, 1.981, 7.511], [1.955, 1.935, 7.679], [5.879, 5.875, 7.63], [1.985, 5.853, 7.741], [5.848, 0.068, 8.89], [2.258, 7.861, 9.129], [5.791, 3.871, 8.935], [1.864, 3.843, 9.11], [3.904, 3.704, 10.512], [7.649, 3.73, 10.52], [4.248, 0.328, 10.73], [6.999, 0.492, 11.016], [1.709, 7.683, 11.531], [3.63, 5.916, 11.385], [-0.002, 5.948, 11.366], [5.734, 2.473, 11.742], [5.764, 4.974, 12.181], [1.81, 2.027, 12.608], [1.843, 4.453, 12.205], [5.647, 7.356, 12.722], [3.586, 0.485, 13.611], [7.544, 3.084, 13.556], [4.046, 3.072, 13.512], [3.713, 5.706, 13.821], [7.747, 0.482, 13.708], [7.793, 5.713, 13.815], [1.806, 1.826, 15.204], [1.818, 4.4, 15.102], [1.814, 7.013, 15.209], [5.743, 7.02, 15.229], [5.749, 4.46, 15.144], [5.742, 1.769, 15.101], [7.705, 0.5, 16.425], [3.772, 0.501, 16.383], [7.684, 3.109, 16.359], [3.786, 3.11, 16.331], [7.706, 5.715, 16.481], [3.771, 5.716, 16.481], [5.732, 1.801, 17.881], [1.823, 1.802, 17.914], [5.736, 4.406, 17.902], [1.818, 4.403, 17.922], [5.736, 7.03, 17.931], [1.821, 7.03, 17.915], [3.782, 3.103, 19.245], [7.699, 3.099, 19.25], [3.777, 5.713, 19.251], [7.7, 5.714, 19.259], [3.78, 0.494, 19.257], [7.699, 0.495, 19.262], [5.751, 1.791, 20.585], [1.808, 1.794, 20.613], [5.741, 4.406, 20.585], [1.821, 4.413, 20.625], [5.732, 7.024, 20.61], [1.813, 7.024, 20.612], [3.819, 3.097, 22.076], [7.672, 3.099, 22.148], [3.823, 5.71, 22.136], [7.647, 5.722, 22.092], [3.797, 0.483, 22.108], [7.672, 0.494, 22.201]]}, "structure_relaxed_in_r2scan": {"lattice_angstrom": [[7.841, 0.0, 0.0], [0.0, 7.841, 0.0], [-0.592, -1.196, 38.953]], "species": ["V", "V", "V", "V", "V", "V", "Si", "Pt", "Pt", "Pt", "Pt", "Pt", "Pt", "Si", "Pt", "Si", "Ge", "Pt", "Si", "Ge", "Pt", "Pt", "Pt", "Pt", "Ge", "Ge", "Si", "Si", "Si", "Si", "Ge", "Ge", "Ge", "Ge", "Si", "Si", "Si", "Si", "Ge", "Ge", "Ge", "Ge", "Si", "Si", "Si", "Si", "Ge", "Ge", "Ge", "Ge", "Si", "Si", "Si", "Si", "Ge", "Ge", "Ge", "Ge", "Si", "Si", "Si", "Si", "Ge", "Ge", "Ge", "Ge", "Si", "Si", "Si", "Si", "Ge", "Ge", "Ge", "Ge", "Si", "Si", "Si", "Si", "Ge", "Ge", "Ge", "Ge", "Pt", "Pt", "Pt", "Pt", "Pt", "Si", "Si", "Si", "Pt", "Si", "Pt", "Si", "Pt", "Pt", "Pt", "Pt", "Pt", "Pt", "V", "V", "V", "V", "V", "V", "Pt", "Pt", "Pt", "Pt", "Pt", "Pt", "Pt", "Pt", "Pt", "Pt", "Pt", "Pt", "V", "V", "V", "V", "V", "V", "Pt", "Pt", "Pt", "Pt", "Pt", "Pt", "Pt", "Pt", "Pt", "Pt", "Pt", "Pt"], "cartesian_positions_angstrom": [[2.387, 0.246, -15.743], [2.444, 3.043, -15.751], [2.384, 5.633, -15.697], [6.374, 5.597, -15.632], [6.265, 2.97, -15.574], [6.369, 0.437, -15.47], [4.37, 6.905, -14.362], [4.201, 4.401, -14.291], [4.102, 1.47, -14.203], [0.602, 6.897, -14.172], [0.154, 4.265, -14.006], [1.114, 1.667, -13.994], [6.442, 2.212, -13.073], [2.448, 5.845, -13.009], [6.123, 5.994, -12.935], [2.767, 2.999, -12.967], [1.422, 0.175, -11.931], [3.88, 7.568, -11.897], [7.1, 4.077, -11.62], [6.279, 0.237, -11.586], [4.608, 3.801, -11.556], [1.709, 4.273, -11.385], [0.036, 1.957, -10.622], [7.724, 6.206, -10.588], [4.003, 1.775, -10.244], [3.886, 5.788, -10.171], [1.854, 2.017, -9.097], [6.1, 1.981, -9.021], [1.718, 5.857, -9.077], [6.016, 5.903, -8.986], [1.934, 0.025, -7.694], [5.942, 3.927, -7.619], [1.946, 3.931, -7.635], [5.91, 0.029, -7.599], [3.929, 3.928, -6.267], [3.898, 0.006, -6.27], [0.024, 3.914, -6.213], [0.024, -0.001, -6.231], [3.921, 5.881, -4.852], [3.921, 1.96, -4.852], [0.0, 5.881, -4.852], [0.0, 1.96, -4.852], [5.881, 1.96, -3.465], [5.881, 5.881, -3.465], [1.96, 1.96, -3.465], [1.96, 5.881, -3.465], [5.881, 3.921, -2.079], [5.881, 0.0, -2.079], [1.96, 3.921, -2.079], [1.96, 0.0, -2.079], [0.0, 0.0, -0.693], [0.0, 3.921, -0.693], [3.921, 0.0, -0.693], [3.921, 3.921, -0.693], [0.0, 1.96, 0.693], [0.0, 5.881, 0.693], [3.921, 1.96, 0.693], [3.921, 5.881, 0.693], [1.96, 5.881, 2.079], [1.96, 1.96, 2.079], [5.881, 5.881, 2.079], [5.881, 1.96, 2.079], [1.96, 0.0, 3.465], [1.96, 3.921, 3.465], [5.881, 0.0, 3.465], [5.881, 3.921, 3.465], [3.921, 3.921, 4.852], [3.921, 0.0, 4.852], [7.841, 3.921, 4.852], [7.841, 0.0, 4.852], [3.91, 5.88, 6.268], [3.872, 1.963, 6.224], [7.876, 5.896, 6.289], [7.864, 1.953, 6.227], [5.866, 1.98, 7.524], [1.944, 1.959, 7.684], [5.884, 5.873, 7.655], [1.99, 5.879, 7.746], [5.838, 0.071, 8.91], [2.319, 7.892, 9.104], [5.805, 3.868, 8.964], [1.869, 3.879, 9.112], [3.908, 3.716, 10.518], [7.673, 3.718, 10.541], [4.253, 0.308, 10.766], [6.989, 0.476, 11.041], [1.688, 7.699, 11.49], [3.64, 5.893, 11.388], [0.029, 5.919, 11.386], [5.731, 2.465, 11.687], [5.783, 4.989, 12.205], [1.777, 2.013, 12.693], [1.86, 4.441, 12.284], [5.608, 7.403, 12.76], [3.48, 0.493, 13.611], [7.51, 3.086, 13.55], [4.127, 3.066, 13.49], [3.737, 5.724, 13.829], [7.754, 0.473, 13.733], [7.8, 5.715, 13.836], [1.791, 1.798, 15.243], [1.818, 4.405, 15.074], [1.815, 6.962, 15.218], [5.761, 6.985, 15.253], [5.747, 4.428, 15.129], [5.755, 1.765, 15.083], [7.7, 0.486, 16.431], [3.783, 0.491, 16.351], [7.688, 3.096, 16.349], [3.78, 3.096, 16.297], [7.707, 5.701, 16.494], [3.778, 5.704, 16.483], [5.726, 1.794, 17.858], [1.834, 1.793, 17.911], [5.731, 4.396, 17.888], [1.821, 4.388, 17.904], [5.73, 7.022, 17.921], [1.831, 7.022, 17.909], [3.783, 3.101, 19.217], [7.701, 3.087, 19.221], [3.781, 5.704, 19.239], [7.693, 5.707, 19.24], [3.778, 0.482, 19.232], [7.703, 0.49, 19.243], [5.765, 1.789, 20.548], [1.796, 1.784, 20.596], [5.747, 4.404, 20.559], [1.811, 4.408, 20.59], [5.748, 7.024, 20.591], [1.799, 7.014, 20.595], [3.81, 3.094, 22.014], [7.67, 3.087, 22.142], [3.839, 5.706, 22.097], [7.639, 5.712, 22.073], [3.791, 0.481, 22.054], [7.662, 0.49, 22.199]]}}, {"contact_face": "(001)", "contact_strains_percent": [1.9, -2.6], "area_angstrom2": 61.5, "formula": "Ge36Pt48Si42V18", "electron_barrier_eV": 0.78, "hole_barrier_eV": 0.26, "interface_energy_J_per_m2": -0.14, "rough_electron_barriers_at_the_semiconductors_upper_and_lower_faces_from_the_field_in_its_middle_eV": [0.68, 0.88], "k_mesh": [6, 2, 1], "largest_force_eV_per_angstrom": 0.106, "relaxation_settled": true, "thickest_mixed_layer_angstrom": 2.9, "contact_atoms": 66, "contact_atoms_over_3.6_angstrom_from_the_semiconductors": 32, "structure_from_the_learned_potential": {"lattice_angstrom": [[3.921, 3.921, 0.0], [-7.841, 7.841, 0.0], [-0.838, 0.792, 41.907]], "species": ["V", "V", "V", "V", "V", "V", "Pt", "Pt", "Pt", "Pt", "Pt", "Pt", "Si", "Si", "Si", "Pt", "Si", "Si", "Pt", "Pt", "Pt", "Pt", "Pt", "Ge", "Ge", "Ge", "Ge", "Si", "Si", "Si", "Si", "Ge", "Ge", "Ge", "Ge", "Si", "Si", "Si", "Si", "Ge", "Ge", "Ge", "Ge", "Si", "Si", "Si", "Si", "Ge", "Ge", "Ge", "Ge", "Si", "Si", "Si", "Si", "Ge", "Ge", "Ge", "Ge", "Si", "Si", "Si", "Si", "Ge", "Ge", "Ge", "Ge", "Si", "Si", "Si", "Si", "Ge", "Ge", "Ge", "Ge", "Si", "Si", "Si", "Si", "Ge", "Ge", "Ge", "Ge", "Si", "Si", "Si", "Si", "Ge", "Pt", "Ge", "Pt", "Si", "Pt", "Ge", "Pt", "Si", "Si", "Pt", "Pt", "Si", "Si", "Ge", "Pt", "Pt", "Pt", "Pt", "Pt", "Pt", "V", "V", "V", "V", "V", "V", "Pt", "Pt", "Pt", "Pt", "Pt", "Pt", "Pt", "Pt", "Pt", "Pt", "Pt", "Pt", "V", "V", "V", "V", "V", "V", "Pt", "Pt", "Pt", "Pt", "Pt", "Pt", "Pt", "Pt", "Pt", "Pt", "Pt", "Pt"], "cartesian_positions_angstrom": [[-2.391, 4.288, -16.419], [0.301, 1.712, -16.368], [2.124, 3.556, -16.351], [-5.05, 6.889, -16.375], [-0.424, 6.267, -16.359], [-3.052, 8.895, -16.344], [-1.938, 1.988, -14.928], [-4.706, 4.677, -14.903], [-5.192, 9.032, -14.813], [-3.531, 11.294, -14.787], [-2.726, 6.648, -14.769], [-0.077, 4.052, -14.747], [-2.525, 4.15, -13.926], [-5.4, 6.702, -13.678], [0.155, 1.579, -13.534], [1.924, 3.082, -12.952], [-1.724, 7.81, -12.842], [1.053, 5.334, -12.846], [-1.336, 5.42, -12.353], [-4.009, 8.022, -12.25], [-3.466, 3.539, -11.794], [-5.793, 5.807, -11.366], [-0.895, 1.243, -11.352], [-4.171, 10.509, -11.276], [-3.402, 5.981, -10.859], [0.741, 2.921, -10.639], [-0.13, 5.424, -10.088], [-1.872, 1.866, -9.183], [-2.593, 9.811, -9.053], [-5.216, 9.898, -8.964], [-2.103, 5.896, -8.854], [-5.878, 7.863, -7.751], [-1.99, 3.824, -7.672], [-2.033, 7.916, -7.598], [2.07, 3.957, -7.592], [4.001, 3.967, -6.229], [0.019, 3.905, -6.286], [-3.942, 3.912, -6.256], [-3.984, 7.821, -6.239], [0.0, 1.96, -4.852], [0.0, 5.881, -4.852], [-3.921, 5.881, -4.852], [-3.921, 9.802, -4.852], [-1.96, 9.802, -3.465], [1.96, 1.96, -3.465], [-1.96, 1.96, -3.465], [-1.96, 5.881, -3.465], [-5.881, 7.841, -2.079], [1.96, 3.921, -2.079], [-1.96, 3.921, -2.079], [-1.96, 7.841, -2.079], [-3.921, 3.921, -0.693], [-3.921, 7.841, -0.693], [3.921, 3.921, -0.693], [0.0, 3.921, -0.693], [-3.921, 5.881, 0.693], [-3.921, 9.802, 0.693], [0.0, 1.96, 0.693], [0.0, 5.881, 0.693], [-1.96, 1.96, 2.079], [-1.96, 5.881, 2.079], [-5.881, 5.881, 2.079], [1.96, 1.96, 2.079], [-1.96, 3.921, 3.465], [-1.96, 7.841, 3.465], [-5.881, 7.841, 3.465], [1.96, 3.921, 3.465], [3.921, 3.921, 4.852], [0.0, 3.921, 4.852], [0.0, 7.841, 4.852], [-3.921, 7.841, 4.852], [0.002, 1.942, 6.268], [0.016, 5.874, 6.234], [-3.935, 5.897, 6.218], [-3.923, 9.805, 6.261], [-1.968, 5.938, 7.573], [-5.876, 5.934, 7.646], [1.957, 5.808, 7.671], [-5.873, 9.748, 7.687], [-1.975, 3.957, 8.878], [-1.96, 7.883, 8.988], [1.97, 3.825, 9.118], [-5.85, 7.814, 9.153], [-0.101, 4.031, 10.37], [-3.918, 3.932, 10.418], [-3.896, 11.53, 10.554], [-3.844, 7.918, 10.567], [-2.563, 5.826, 11.424], [0.004, 5.923, 11.778], [-1.49, 2.529, 11.881], [-3.698, 9.701, 12.1], [-1.312, 8.985, 12.271], [-0.108, 0.655, 12.764], [1.773, 2.316, 12.947], [-4.005, 7.054, 13.064], [-1.19, 4.522, 13.357], [-6.281, 7.051, 13.816], [-1.123, 7.355, 13.949], [1.1, 4.397, 14.056], [-3.397, 5.033, 14.486], [-4.076, 9.105, 14.598], [-0.822, 2.103, 14.703], [-7.767, 7.75, 15.643], [1.765, 2.128, 15.646], [-1.879, 9.518, 15.744], [-1.149, 4.932, 15.757], [-3.395, 7.106, 15.802], [0.941, 6.731, 15.792], [1.328, 4.42, 17.077], [-0.616, 2.498, 17.216], [-5.747, 7.762, 17.296], [-1.233, 7.105, 17.304], [-3.312, 4.996, 17.359], [-3.95, 9.583, 17.348], [-3.534, 7.34, 18.556], [-0.923, 4.744, 18.476], [1.624, 2.194, 18.45], [-1.625, 9.349, 18.544], [1.046, 6.666, 18.514], [3.605, 4.128, 18.406], [-3.212, 5.056, 20.064], [-0.609, 2.461, 20.072], [-5.875, 7.734, 20.038], [-1.249, 7.029, 20.07], [1.356, 4.415, 20.073], [-3.922, 9.687, 20.047], [1.022, 6.702, 21.412], [3.625, 4.102, 21.403], [-1.606, 9.337, 21.392], [-0.938, 4.754, 21.403], [1.665, 2.145, 21.412], [-3.56, 7.371, 21.402], [-3.232, 5.087, 22.751], [-0.609, 2.467, 22.756], [-5.85, 7.695, 22.74], [-1.274, 7.045, 22.768], [1.342, 4.419, 22.756], [-3.885, 9.657, 22.747], [1.04, 6.695, 24.29], [3.609, 4.108, 24.318], [-1.602, 9.336, 24.284], [-0.943, 4.765, 24.324], [1.682, 2.127, 24.304], [-3.572, 7.389, 24.335]]}, "structure_relaxed_in_r2scan": {"lattice_angstrom": [[3.921, 3.921, 0.0], [-7.841, 7.841, 0.0], [-0.909, 0.875, 41.745]], "species": ["V", "V", "V", "V", "V", "V", "Pt", "Pt", "Pt", "Pt", "Pt", "Pt", "Si", "Si", "Si", "Pt", "Si", "Si", "Pt", "Pt", "Pt", "Pt", "Pt", "Ge", "Ge", "Ge", "Ge", "Si", "Si", "Si", "Si", "Ge", "Ge", "Ge", "Ge", "Si", "Si", "Si", "Si", "Ge", "Ge", "Ge", "Ge", "Si", "Si", "Si", "Si", "Ge", "Ge", "Ge", "Ge", "Si", "Si", "Si", "Si", "Ge", "Ge", "Ge", "Ge", "Si", "Si", "Si", "Si", "Ge", "Ge", "Ge", "Ge", "Si", "Si", "Si", "Si", "Ge", "Ge", "Ge", "Ge", "Si", "Si", "Si", "Si", "Ge", "Ge", "Ge", "Ge", "Si", "Si", "Si", "Si", "Ge", "Pt", "Ge", "Pt", "Si", "Pt", "Ge", "Pt", "Si", "Si", "Pt", "Pt", "Si", "Si", "Ge", "Pt", "Pt", "Pt", "Pt", "Pt", "Pt", "V", "V", "V", "V", "V", "V", "Pt", "Pt", "Pt", "Pt", "Pt", "Pt", "Pt", "Pt", "Pt", "Pt", "Pt", "Pt", "V", "V", "V", "V", "V", "V", "Pt", "Pt", "Pt", "Pt", "Pt", "Pt", "Pt", "Pt", "Pt", "Pt", "Pt", "Pt"], "cartesian_positions_angstrom": [[-2.322, 4.232, -16.361], [0.404, 1.712, -16.348], [2.173, 3.502, -16.344], [-4.945, 6.866, -16.267], [-0.324, 6.27, -16.324], [-2.978, 8.855, -16.235], [-1.8, 1.895, -14.882], [-4.605, 4.65, -14.866], [-5.156, 8.988, -14.748], [-3.612, 11.343, -14.714], [-2.524, 6.516, -14.763], [-0.038, 4.08, -14.762], [-2.482, 4.019, -13.869], [-5.515, 6.613, -13.682], [0.209, 1.567, -13.475], [1.91, 3.084, -12.86], [-1.583, 7.793, -12.826], [1.107, 5.325, -12.822], [-1.281, 5.384, -12.357], [-3.905, 7.785, -12.34], [-3.404, 3.501, -11.692], [-5.82, 5.75, -11.34], [-0.879, 1.22, -11.295], [-4.317, 10.045, -11.267], [-3.424, 5.894, -10.765], [0.687, 2.954, -10.563], [-0.168, 5.397, -10.067], [-1.896, 1.89, -9.178], [-2.572, 9.819, -8.996], [-5.156, 9.849, -8.892], [-2.092, 5.891, -8.797], [-5.864, 7.848, -7.704], [-1.985, 3.81, -7.646], [-2.016, 7.922, -7.577], [2.056, 3.957, -7.6], [3.99, 3.969, -6.22], [0.019, 3.907, -6.271], [-3.938, 3.903, -6.237], [-3.957, 7.819, -6.217], [0.0, 1.96, -4.852], [0.0, 5.881, -4.852], [-3.921, 5.881, -4.852], [-3.921, 9.802, -4.852], [-1.96, 9.802, -3.465], [1.96, 1.96, -3.465], [-1.96, 1.96, -3.465], [-1.96, 5.881, -3.465], [-5.881, 7.841, -2.079], [1.96, 3.921, -2.079], [-1.96, 3.921, -2.079], [-1.96, 7.841, -2.079], [-3.921, 3.921, -0.693], [-3.921, 7.841, -0.693], [3.921, 3.921, -0.693], [0.0, 3.921, -0.693], [-3.921, 5.881, 0.693], [-3.921, 9.802, 0.693], [0.0, 1.96, 0.693], [0.0, 5.881, 0.693], [-1.96, 1.96, 2.079], [-1.96, 5.881, 2.079], [-5.881, 5.881, 2.079], [1.96, 1.96, 2.079], [-1.96, 3.921, 3.465], [-1.96, 7.841, 3.465], [-5.881, 7.841, 3.465], [1.96, 3.921, 3.465], [3.921, 3.921, 4.852], [0.0, 3.921, 4.852], [0.0, 7.841, 4.852], [-3.921, 7.841, 4.852], [0.01, 1.945, 6.251], [0.019, 5.877, 6.23], [-3.947, 5.892, 6.217], [-3.925, 9.802, 6.247], [-1.976, 5.934, 7.556], [-5.886, 5.911, 7.637], [1.968, 5.825, 7.642], [-5.871, 9.758, 7.656], [-1.954, 3.966, 8.862], [-1.982, 7.86, 8.995], [1.982, 3.845, 9.074], [-5.86, 7.816, 9.104], [-0.06, 4.05, 10.345], [-3.893, 3.933, 10.389], [-3.89, 11.509, 10.482], [-3.89, 7.985, 10.533], [-2.472, 5.812, 11.504], [0.086, 5.928, 11.76], [-1.387, 2.503, 11.816], [-3.67, 9.743, 12.067], [-1.273, 9.066, 12.2], [-0.06, 0.632, 12.712], [1.799, 2.32, 12.965], [-3.955, 7.151, 12.96], [-1.229, 4.484, 13.248], [-6.211, 7.059, 13.748], [-1.082, 7.425, 13.85], [1.05, 4.43, 13.985], [-3.38, 5.126, 14.396], [-4.006, 9.186, 14.586], [-0.85, 1.972, 14.67], [-7.668, 7.713, 15.554], [1.76, 2.193, 15.567], [-1.768, 9.543, 15.727], [-1.194, 5.057, 15.634], [-3.347, 7.176, 15.745], [0.955, 6.797, 15.707], [1.296, 4.459, 16.954], [-0.598, 2.63, 17.08], [-5.72, 7.812, 17.234], [-1.205, 7.185, 17.238], [-3.298, 5.036, 17.283], [-3.94, 9.61, 17.273], [-3.532, 7.394, 18.497], [-0.888, 4.807, 18.378], [1.628, 2.251, 18.32], [-1.609, 9.402, 18.495], [1.076, 6.721, 18.434], [3.589, 4.205, 18.28], [-3.187, 5.097, 19.958], [-0.578, 2.506, 19.973], [-5.888, 7.815, 19.922], [-1.223, 7.07, 19.97], [1.385, 4.456, 19.98], [-3.932, 9.77, 19.938], [1.041, 6.75, 21.308], [3.639, 4.157, 21.344], [-1.587, 9.395, 21.269], [-0.923, 4.808, 21.312], [1.68, 2.196, 21.349], [-3.55, 7.424, 21.276], [-3.234, 5.151, 22.652], [-0.59, 2.524, 22.674], [-5.824, 7.743, 22.633], [-1.277, 7.113, 22.667], [1.358, 4.472, 22.673], [-3.86, 9.693, 22.641], [1.034, 6.749, 24.163], [3.649, 4.136, 24.212], [-1.604, 9.404, 24.184], [-0.949, 4.826, 24.195], [1.715, 2.17, 24.21], [-3.562, 7.452, 24.238]]}}], "notes_on_the_results": {"notes": ["at hole barriers under 0.13 eV the Fermi level is inside r²SCAN's own valence band, whose holes may hold the barrier up", "in all of its cells the two crystals have mixed, so the interface isn't abrupt: the barrier there is that of the mixed layer found, and not of the contact's own crystal and face, and the interface energy includes the heat of that reaction, as far as this thin cell and short search let it go", "the search could add or remove atoms at the chemical potentials given, as if from a reservoir, and the interface energy includes what that gained; had the two crystals been their only source, with pure elements left over, the same cells would give 0.38 J/m², or less if those elements reacted in turn"]}, "run_times": ["structure search with the learned potential PET-MAD, 6 runs (91 to 212 atoms): 614 to 1,003 s each on 16 vCPUs (AMD EPYC, Intel Xeon).", "r²SCAN relaxation in our DFT code, 3 runs (136 to 212 atoms): 159 to 468 s each on 16 vCPUs (AMD EPYC, Intel Xeon).", "r²SCAN single point in our DFT code (212 atoms): 331 s on 60 vCPUs (AMD EPYC).", "r²SCAN single point in our DFT code, 2 runs (136 to 144 atoms): 174 to 227 s each on 16 vCPUs (AMD EPYC)."]}